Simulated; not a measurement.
{"formula": "La6AlTe5", "space_group": "C2/m", "property": "Bader charges", "method": {"name": "r²SCAN+rVV10, with Bader's analysis of the density", "program": "our DFT code", "known_error": "In our tests on over 100 crystals, our DFT code's and VASP's mean charges of an element differed by 0.01 e in the median, and by about 0.3 e at most, in perchlorates, where our DFT code's match a calculation with all the electrons."}, "notes": ["A Bader charge is not an oxidation state: in a salt it's usually smaller, and in an alloy it also counts how the atoms share the space.", "Our own script averages the atoms' charges, and gives any maximum of the density on a bond between two like atoms of a non-metal or metalloid to those atoms.", "Electrons between the atoms, as in an electride, count as an atom's unless the density has a maximum there.", "The values leave out spin–orbit coupling."], "values": {"mean_charges_e": {"La": 1.47, "Al": -1.75, "Te": -1.41}, "mean_basin_volumes_Å3": {"La": 25.3, "Al": 39.5, "Te": 43.0}}, "structure": {"cell": {"a": 7.927, "b": 13.722, "c": 7.922, "beta": 109.47}, "sites": [["La", "4i", 0.2388, 0, 0.7561], ["La", "8j", 0.2405, 0.1605, 0.2413], ["Al", "2a", 0, 0, 0], ["Te", "2d", 0, 0.5, 0.5], ["Te", "4g", 0, 0.3342, 0], ["Te", "4h", 0, 0.1716, 0.5]], "relaxed_in": "r²SCAN+rVV10", "starting_structure": "a calculated one from the Alexandria database"}, "ground_state": {"method": "r²SCAN+rVV10", "program": "our DFT code", "energy_above_hull_meV_per_atom": 6, "magnetic_order": "none"}, "run_times": {"this_property": ["Our DFT code, r²SCAN+rVV10 single point with Bader charges (12 atoms, 240 k-points): 36 s on 16 vCPUs (AMD EPYC)."]}}